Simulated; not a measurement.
{"formula": "Y2Si2O7", "space_group": "C2/m", "property": "point defect", "of": {"defect": "Cl on O's site", "site": ["O", "2c", 0, 0, 0.5]}, "method": {"name": "HSE06 supercell at one k-point, with the atoms held where r²SCAN left them after a search in PBEsol, and corrected for its size", "program": "VASP 6.6.1, with our DFT code for the band gap and the permittivities, and pydefect 0.10.1 for the correction", "known_error": "Twenty donors' levels were 0.13 eV from measured ones on average, but the eight deeper than 0.1 eV were 0.3 off and the worst 1.2."}, "notes": ["VASP then ran HSE06 on six of the defect's structures and on the perfect cell, with the atoms held. Those are the states that were stable in r²SCAN or might become so, and the hybrid hasn't tested any other charge. The valence-band top is the perfect cell's highest level, moved by r²SCAN's step from its k-point to the true top, and the gap of 6.6 eV is HSE06's by our DFT code.", "The study in r²SCAN has these doubts. A charge more negative than −1 would be unusual for this defect, and isn't counted. Its last electrons may be trapped on the host's atoms beside it. Whether a charge more negative than −1 is stable isn't known, since that turns on an energy that this method can't give. The hybrid ran only on its structures, so a level beside a charge of −2 isn't settled here either.", "The remaining notes are on the crystal's structure and ground state.", "The gap in r²SCAN is typically 20 to 30% too narrow, by our tests."], "caution": "Some of these results are doubtful; see the notes after them.", "values": {"host_band_gap_eV": 6.59, "stable_charges": [1, -1], "further_charges_may_be_stable": true, "transition_levels": [{"charges": "+1/-1", "above_valence_band_eV": 5.87, "below_conduction_band_eV": 0.72}]}, "structure": {"cell": {"a": 6.884, "b": 8.992, "c": 4.732, "beta": 101.8}, "sites": [["Y", "4g", 0, 0.3065, 0], ["Si", "4i", 0.2179, 0, 0.4128], ["O", "2c", 0, 0, 0.5], ["O", "4i", 0.3798, 0, 0.7144], ["O", "8j", 0.2357, 0.1489, 0.2224]], "relaxed_in": "r²SCAN", "starting_structure": "a measured one from the Crystallography Open Database"}, "ground_state": {"method": "r²SCAN", "program": "our DFT code", "energy_above_hull_meV_per_atom": 0, "magnetic_order": "none"}, "notes_on_the_results": {"notes": ["Charges from +1 to −3 were calculated, in a supercell of 66 atoms whose images lie 9.5 Å apart. There, at one mean-value k-point, away from Γ, VASP relaxed 19 defect structures with PBEsol, and then, with r²SCAN, the best at each charge that the defect held. A relaxation stops, often at its first step in the second functional, once it is predicted to gain under 4 meV more in the first or 8 meV in the second, and that gain is counted. One that runs out of steps may have up to 50 meV left. The size correction (after Kumagai and Oba) uses a static permittivity of 8.1 to 9.4 by axis. Of three sites it is on the one that is lowest at a charge of +1, by 0.55 and 0.97 eV in PBEsol. Its other charges were started only there, and on another site its levels may differ.", "As the Fermi level rises through the gap, the defect's charge seems to go from +1 to −1, then −2, then −3. (+1/−1) lies 5.87 eV above the valence-band top and 0.72 eV below the conduction-band bottom. It takes more than one electron at once (negative U), and there the charge 0 lies 0.55 eV higher. (−1/−2) isn't settled, and came out 6.28 eV above the valence-band top and 0.32 eV below the conduction-band bottom. (−2/−3) isn't settled, and came out 6.30 eV above the valence-band top and 0.29 eV below the conduction-band bottom.", "Counting from the valence-band top, the study from r²SCAN's energies, in the same gap, has (+1/−1) at 5.82 eV; (−1/−2) at 6.17 eV; (−2/−3) at 6.30 eV. Not all of that study's levels are settled.", "At a charge of +1, it has 2 Si at 2.59 Å, 6 O at 2.78 to 3.11 Å and 2 Y at 3.09 Å, where O had 2 Si at 1.64 Å and 6 O at 2.60 to 2.65 Å, and lies 0.6 Å off the site, and 2 Si atoms have moved 0.9 Å away from the defect's site. At a charge of −1, it has 2 Y at 2.54 Å, 6 O at 2.57 to 2.88 Å and 2 Si at 2.58 to 2.61 Å, where O had 2 Si at 1.64 Å and 2 O at 2.65 Å, and lies 2.0 Å off the site. At a charge of −2, with one unpaired electron and 50% of the atoms' spin on two Si, it has 2 Y at 2.57 Å, 2 Si at 2.59 Å and 8 O at 2.64 to 3.11 Å, where O had 2 Si at 1.64 Å and 4 O at 2.60 to 2.65 Å, and lies 1.8 Å off the site. At a charge of −3, it has 2 Y at 2.57 Å, 2 Si at 2.63 Å and 6 O at 2.67 to 3.05 Å, where O had 2 Si at 1.64 Å and 4 O at 2.60 to 2.65 Å, and lies 1.7 Å off the site.", "At a charge of −1 and −3 at least one starting structure didn't settle, or rearranged the whole cell, and is left out. That near the conduction-band bottom, and at so high a charge, (−2/−3) may not lie in the gap at all, given the error of the correction for the cell's size.", "At a charge of −1 it has moved so far that it is really an interstitial beside a vacancy. Only the nearest neighbours are listed, so longer bonds may be left out.", "HSE06 often makes so wide a gap too narrow, by a few tenths of an eV or, in the widest, by over 2 eV, so levels may lie further from one edge or both than is given, and one just inside the true gap may be missed."]}, "run_times": {"this_property": ["Our DFT code, r²SCAN single point (11 atoms, 75 k-points): 4 s on 4 vCPUs (AMD EPYC).", "Our DFT code, HSE06 single point with band energies (11 atoms, 36 k-points, bands at 2 k-points): 18 s on 16 vCPUs (AMD EPYC).", "Our DFT code, r²SCAN single point with band energies (11 atoms, 150 k-points, bands at 4 k-points): 4 s on 4 vCPUs (AMD EPYC).", "Our DFT code, r²SCAN DFPT Γ-point phonons, permittivity and Born charges with their ground state (11 atoms, 75 k-points, 75-point k-mesh for the density and further k-points of its own for the field's response): 20 s on 16 vCPUs (AMD EPYC).", "pydefect, finite-size charge corrections, 31 runs: 2 to 4 s each on 4 vCPUs, summing to 84 s.", "Its runs, timed or not, include those on the perfect crystal, and the semilocal search for the defect's structures."]}}